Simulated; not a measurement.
{"formula": "C5H3N3O2", "space_group": "P2_1/c", "property": "orbital make-up of the electronic states", "method": {"name": "r²SCAN+rVV10, with Löwdin's projections of the states", "program": "our DFT code", "known_error": "In our tests on 61 crystals, our DFT code and VASP agreed within 0.05 eV on a centre and 1 point on a share nine times in ten, but another choice of orbitals often changes a share by 10 to 60% of itself, and typically moves a centre by 0.1 eV, or by 0.3 for an early metal's d and 0.7 for a metal's p."}, "notes": ["Our DFT code projects the states on free atoms' orbitals, made orthogonal by Löwdin's method, and our own script averages over energy, so counts and shares are approximate.", "A shell's centre is the mean energy of the middle 80% of its filled states, over all its element's atoms, and its marks are the means around their 10% and 90% points. Its count includes its share of the bonds, so a formally empty shell has one too.", "Energies are from the valence-band top, and states are counted down to −12 eV. A shell may have gaps between its marks, so its centre is a mean and needn't be a level. Weight in a distant band can pull a mark far out, and the centre too.", "The shares of the highest filled and the lowest empty state are means over any states that are degenerate with them. Those within 0.3 eV can differ, since a flatter band nearby can outweigh that state.", "The rest of the states lies in shells that aren't named, such as most elements' outer s, or in no orbital, as between the atoms.", "The remaining notes are on the crystal's structure and ground state.", "In a crystal of molecules, the gap in r²SCAN+rVV10 was typically 35 to 45% narrower than by G₀W₀ in our tests."], "caution": "Some of these results are doubtful; see the notes after them.", "structure": {"cell": {"a": 8.902, "b": 6.569, "c": 11.853, "beta": 131.56}, "sites": [["C", "4e", 0.1406, 0.0404, 0.2449], ["C", "4e", 0.2104, 0.5328, 0.6749], ["C", "4e", 0.2101, 0.7358, 0.6485], ["C", "4e", 0.2791, 0.1136, 0.126], ["C", "4e", 0.3557, 0.6744, 0.5395], ["H", "4e", 0.1554, 0.6497, 0.1793], ["H", "4e", 0.2774, 0.5446, 0.0663], ["H", "4e", 0.4082, 0.1239, 0.031], ["O", "4e", 0.2803, 0.2011, 0.6413], ["O", "4e", 0.4275, 0.741, 0.488], ["N", "4e", 0.081, 0.1059, 0.2994], ["N", "4e", 0.2757, 0.6984, 0.0806], ["N", "4e", 0.3473, 0.0288, 0.0608]], "relaxed_in": "r²SCAN+rVV10", "starting_structure": "a measured one from the Crystallography Open Database"}, "values": {"filled_shells": {"C 2p": {"electrons_per_atom": 2.2, "centre_eV": -5.59, "lower_mark_eV": -9.9, "upper_mark_eV": -1.7}, "H 1s": {"electrons_per_atom": 0.5, "centre_eV": -7.21, "lower_mark_eV": -10.5, "upper_mark_eV": -4.6}, "O 2p": {"electrons_per_atom": 4.6, "centre_eV": -3.09, "lower_mark_eV": -6.7, "upper_mark_eV": -0.9}, "N 2p": {"electrons_per_atom": 3.5, "centre_eV": -4.67, "lower_mark_eV": -10.2, "upper_mark_eV": -1.1}}, "shares_within_0.3_eV_of_the_valence_band_top_percent": {"C 2p": 43, "N 2p": 38, "O 2p": 17, "the rest": 1}, "shares_within_0.3_eV_of_the_conduction_band_bottom_percent": {"C 2p": 66, "N 2p": 19, "O 2p": 9, "the rest": 5}, "shares_of_the_highest_filled_state_percent": {"C 2p": 45, "N 2p": 38, "O 2p": 16, "the rest": 1}, "shares_of_the_lowest_empty_state_percent": {"C 2p": 68, "N 2p": 19, "O 2p": 7, "the rest": 6}}, "ground_state": {"method": "r²SCAN+rVV10", "program": "our DFT code", "energy_above_hull_meV_per_atom": 173, "magnetic_order": "none"}, "notes_on_the_results": {"notes": ["What a shell has below the lowest energy that is counted, as in the 2s bands of N, O and F, is left out, so its count can be short. That limit may run through a band here, so the marks and centres of H 1s and N 2p may depend on it."]}, "run_times": {"this_property": ["Our DFT code, r²SCAN+rVV10 single point with density of states (52 atoms, 36 k-points, 441-point k-mesh for the density of states): 53 s on 16 vCPUs (AMD EPYC)."]}}